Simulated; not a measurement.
{"guest": "Cl", "face": "γ-TiAl(110)", "about": "Cl in place of Al, from the face inwards. That bears on whether it gathers at the face of a growing film of TiAl, or is buried in it. The face was cut from the crystal with a = 2.81, c = 4.06 Å, with Al outermost. Its indices are those of the usual four-atom cell, whose a is √2 times that one. In r²SCAN+rVV10 a thinner clean slab has a lower magnetic state, which isn't used.", "method": "Plane-wave PAW DFT in VASP 6.6.1, with its usual datasets at 450 eV. rev-vdW-DF2 made the structures, from the proposals of the learned potential PET-MAD. RPBE, BEEF-vdW and r²SCAN+rVV10 are single points on those, with all lengths scaled to each one's own lattice. The face is an ideal one, in a small cell with no other defect, and energies are electronic unless they say otherwise. The slab is Al30Ti24, 11.2 Å thick with its lowest 18 atoms held, in a cell of 0.68 nm² by 24.7 Å. Its k-mesh is 3×3 for structures and 4×4 shifted for energies, which are extrapolated from a Gaussian smearing of 0.2 eV, and have a dipole correction. The slab's runs have no spin, and each state was tested for a magnet from one start in rev-vdW-DF2. Against rev-vdW-DF2's, lengths are +1.2% in RPBE, +0.4% in BEEF-vdW, +0.0% in r²SCAN+rVV10. The guest is counted from HCl less ½ H2, in the gas, and the atom that it replaces from solid Al, which needn't be in equilibrium with this compound.", "search": "One Al atom was replaced in each of 3 of its planes. At each site, PET-MAD relaxed 32 starts up to 1.5 Å off the site, and DFT the lowest one or two that stayed within 2.4 Å of it and left the other atoms on theirs. Any structure in which whole planes of the film had slid was set aside, even if lower, since these values are for the unfaulted film. The guest may be lower between the atoms, on top of the face, or where a neighbour has filled the site, none of which is sought here, and nor is any barrier.", "known_errors": ["Our check against measurements, mostly quoted ones, had only lone atoms in pure metals, with no halogen and only two on a lattice site. It added the interstitials' zero-point energies. For the deepest H's energy against the enthalpy of solution in the bulk, in 14 cases (H), rev-vdW-DF2 was off by a mean 0.11 eV (24% of their mean size), and by 21% in the changes between them, which met our mark. The first figure is 42% in RPBE, 52% in BEEF-vdW and 23% in r²SCAN+rVV10. For the face's state against the deepest, beside the enthalpy of segregation, in 15 cases (C, S, Si and H), rev-vdW-DF2 was off by a mean 0.29 eV (23% of their mean size), and by 56% in the changes between them, which missed our mark. The first figure is 25% in RPBE, 25% in BEEF-vdW and 30% in r²SCAN+rVV10. Those on a lattice site were off by 0.70 eV (50%) and 0.75 eV (79%), against measurements that we had marked beforehand as weak.", "In random samples, the differences between a case's states and tops moved by a mean 0.01 eV (1% of their mean size) and at most 0.10 eV, in 174 cases, with two more k-points each way in rev-vdW-DF2. Lone atoms' formation energies then moved by a mean 0.01 eV (1% of their mean size) and at most 0.14 eV, in 171 cases. The Bader charges' grid wasn't tested.", "Our DFT code, a second code with its own datasets, differed on the energies between states and tops by a mean 0.02 eV (1% of their mean size) and at most 0.14 eV, in 122 cases, and in r²SCAN+rVV10 by a mean 0.02 eV (1% of their mean size) and at most 0.15 eV, in 122 cases. It didn't repeat the formation energies.", "On lattice sites, a larger slab moved those differences in rev-vdW-DF2 by a mean 0.11 eV (13% of their mean size) and at most 0.53 eV, in 18 cases, and the formation energies by a mean 0.09 eV (5% of their mean size) and at most 0.59 eV, in 20 cases.", "Between the atoms, a larger slab moved those differences in rev-vdW-DF2 by a mean 0.08 eV (4% of their mean size) and at most 0.37 eV, in 9 cases, and the formation energies by a mean 0.05 eV (4% of their mean size) and at most 0.20 eV, in 9 cases.", "With three times the starts, on the same potential, 1 of 119 states and 1 of 15 tops were new or over 0.05 eV lower."], "sites": [{"site_under_the_outermost_atoms_Å": 0.0, "the_guest_lies": "beside or over the vacancy, rather than in it", "formation_energy_eV": {"rev-vdW-DF2": -0.47, "RPBE": -0.04, "BEEF-vdW": -0.31, "r²SCAN+rVV10": -0.35, "range": "0.43 eV, 147% of their mean size", "signs": "agree"}, "energy_over_that_at_5.5_Å_eV": {"rev-vdW-DF2": -2.65, "RPBE": -2.9, "BEEF-vdW": -2.93, "r²SCAN+rVV10": -3.02, "range": "0.37 eV, 13% of their mean size", "signs": "agree"}, "in_rev-vdW-DF2": {"move_off_the_site_Å": 2.19, "height_over_the_clean_face's_outermost_atoms_Å": 0.81, "nearest_neighbours_Å": {"Al": [2.37], "Ti": [2.52, 2.52]}, "bader_charge_e": -0.84, "largest_move_of_a_film_atom_Å": 0.28, "it_and_its_neighbours_Å": "Cl 0.00 0.00 0.81; Al -2.15 -0.74 0.13; Ti -0.45 1.33 -1.29; Ti 0.48 -1.34 -1.28"}}, {"site_under_the_outermost_atoms_Å": 2.7, "the_guest_lies": "beside or over the vacancy, rather than in it", "formation_energy_eV": {"rev-vdW-DF2": 2.11, "RPBE": 2.8, "BEEF-vdW": 2.57, "r²SCAN+rVV10": 2.62, "range": "0.69 eV, 27% of their mean size", "signs": "agree"}, "energy_over_that_at_5.5_Å_eV": {"rev-vdW-DF2": -0.06, "RPBE": -0.07, "BEEF-vdW": -0.06, "r²SCAN+rVV10": -0.05, "range": "0.02 eV, of values near zero", "signs": "agree"}, "in_rev-vdW-DF2": {"move_off_the_site_Å": 0.81, "height_over_the_clean_face's_outermost_atoms_Å": -2.71, "nearest_neighbours_Å": {"Ti": [2.44, 2.44, 2.45, 2.45], "Al": [2.88]}, "bader_charge_e": -0.99, "largest_move_of_a_film_atom_Å": 0.14, "it_and_its_neighbours_Å": "Cl 0.00 0.00 -2.71; Ti 0.75 1.79 -4.18; Ti 1.71 -0.93 -4.18; Ti 0.74 1.80 -1.22; Ti 1.73 -0.93 -1.24; Al -0.81 -0.27 0.03"}}, {"site_under_the_outermost_atoms_Å": 5.5, "the_guest_lies": "in the site", "formation_energy_eV": {"rev-vdW-DF2": 2.18, "RPBE": 2.87, "BEEF-vdW": 2.62, "r²SCAN+rVV10": 2.67, "range": "0.69 eV, 27% of their mean size", "signs": "agree"}, "in_rev-vdW-DF2": {"move_off_the_site_Å": 0.74, "height_over_the_clean_face's_outermost_atoms_Å": -5.49, "nearest_neighbours_Å": {"Ti": [2.44, 2.44, 2.46, 2.46], "Al": [2.96, 2.97, 2.97, 2.98]}, "bader_charge_e": -0.99, "largest_move_of_a_film_atom_Å": 0.13, "it_and_its_neighbours_Å": "Cl 0.00 0.00 -5.49; Ti 1.79 -0.90 -4.09; Ti 0.84 1.82 -4.09; Ti 0.82 1.81 -6.94; Ti 1.77 -0.90 -6.94; Al -0.70 -0.24 -8.35; Al 0.23 -2.96 -5.53; Al -0.71 -0.24 -2.61; Al -1.66 2.47 -5.53"}}], "run_times": ["rev-vdW-DF2 single points on a crystal at several volumes in VASP, 2 runs (1 to 2 atoms): 267 to 364 s each on 16 vCPUs (AMD EPYC, Intel Xeon).", "RPBE single points on a crystal at several volumes in VASP, 2 runs (1 to 2 atoms): 19 to 44 s each on 16 vCPUs (AMD EPYC).", "BEEF-vdW single points on a crystal at several volumes in VASP, 2 runs (1 to 2 atoms): 256 to 347 s each on 16 vCPUs (AMD EPYC, Intel Xeon).", "r²SCAN+rVV10 single points on a crystal at several volumes in VASP, 2 runs (1 to 2 atoms): 100 to 143 s each on 16 vCPUs (AMD EPYC).", "a search with the learned potential PET-MAD, 4 runs (54 atoms): 42 to 66 s each on 16 vCPUs (AMD EPYC, Intel Xeon).", "rev-vdW-DF2 relaxation of a slab in VASP, with the learned potential PET-MAD choosing the steps, 6 runs (54 atoms): 562 to 1,622 s each on 16 vCPUs (AMD EPYC, Intel Xeon).", "rev-vdW-DF2 single point on a slab in VASP, with Bader's charges by critic2, 4 runs (54 atoms): 546 to 662 s each on 16 vCPUs (AMD EPYC).", "RPBE, BEEF-vdW and r²SCAN+rVV10 single points on a slab in VASP, 4 runs (54 atoms): 2,292 to 3,746 s each on 16 vCPUs (AMD EPYC, Intel Xeon).", "rev-vdW-DF2 test for spin in VASP, 4 runs (54 atoms): 1,346 to 1,976 s each on 16 vCPUs (AMD EPYC).", "rev-vdW-DF2 relaxation of a molecule, and its single points in four functionals, in VASP, 2 runs (2 atoms): 132 to 182 s each on 16 vCPUs (AMD EPYC)."]}